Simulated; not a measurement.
{"formula": "UNi2Sn", "space_group": "Fm-3m", "property": "magnetic ordering temperature, exchange couplings and magnons", "method": {"name": "r²SCAN linear response, with a classical Monte Carlo", "program": "The DFT code and UppASD 6.0.2"}, "notes": ["The spins are turned slightly, with all the electrons free to relax, and the energy is mapped on E = −Σ J e·e over pairs of unit vectors, so a positive J favours parallel spins.", "The response is on a k-mesh of 864 points, with 92 empty bands and a smearing of 0.1 eV.", "The Curie–Weiss temperature is much rougher than an ordering temperature, and can have the wrong sign where couplings compete.", "The remaining notes are on the crystal's structure and ground state.", "A partly filled 5f shell has several states in r²SCAN, and a calculation can end in one that is up to 0.1 eV per atom above the lowest, with another gap and another ranking of the magnetic orders. In our tests, r²SCAN's volumes for metals with moments on uranium ran from 4% too small to 7% too large.", "DFT can miss strong correlation in the 5f bands of uranium, so the real states at the Fermi level may be quite different.", "r²SCAN can give a metal moments that are too large, or that the real one lacks, and can choose the wrong order."], "caution": "Some of these results are doubtful; see the notes after them.", "values": {"neel_temperature_K": null}, "structure": {"cell": {"a": 6.486}, "sites": [["U", "4a", 0, 0, 0], ["Ni", "8c", 0.25, 0.25, 0.25], ["Sn", "4b", 0.5, 0.5, 0.5]], "relaxed_in": "r²SCAN", "starting_structure": "a measured one from the Crystallography Open Database"}, "ground_state": {"method": "r²SCAN", "program": "dft", "energy_above_hull_meV_per_atom": 49, "magnetic_order": "antiferromagnetic"}, "notes_on_the_results": {"notes": ["Because of the f moments of U, none of the figures below is given as a value.", "In this calculation it is a metal. Its spins are U 1.72 μB, with what they induce around them. Spin–orbit coupling is left out, and the functional describes the f moments of U badly, so what follows may be far from the truth.", "The chief couplings in meV, each with the first atom's number of such neighbours and how their spins lie: U–U −6.67 (8 at 4.59 Å, opposed), +3.51 (4 at 4.59 Å, parallel), −2.62 (4 at 6.49 Å, parallel), +0.14 (2 at 6.49 Å, parallel), −1.62 (8 at 7.94 Å, parallel), −1.02 (16 at 7.94 Å, opposed).", "All of one atom's couplings add up to: U +62.3 meV. In such a sum each counts as positive where it favours this order. The model fades them out between 7 and 14 Å, and each sum is of the faded ones, though the chief couplings are given whole. Pairs that the crystal's symmetry relates have different couplings in this order, which no Heisenberg model on a rigid lattice would give. One cause may be that the order strains the cell, so that the pairs' lengths differ from those listed by up to 0.09 Å. The couplings are therefore averaged for all but the magnons, and then add up to: U +13.0 meV. In the model, parallel spins lie 43 meV per spin above this order, with the structure held.", "Cooled in UppASD, the model ends in a spiral or canted state, 0.30 meV per spin below this order. That gain is 4.4% of the cooled state's energy. In that state the U–U pairs at 4.59 Å that are opposed in this order have a mean cosine of −0.87, and the U–U pairs at 7.94 Å that are parallel in this order have a mean cosine of +0.50.", "In a classical Monte Carlo (UppASD) the cooled state orders at 30 K, against 53 K in mean field. That state isn't the collinear order that was calculated. The order's stiffness depends on distant couplings, which fade out of the model between 7 and 14 Å, so the Monte Carlo's figure is rough. The Curie–Weiss temperature is −283 K.", "The remaining notes are on the crystal's structure and ground state.", "The ground state's moments on uranium are the spins alone, without the orbital moments that spin–orbit coupling brings. The real moments on uranium, and their order, may be quite different, and in many such metals they vanish.", "In its magnetic order, a distortion strains the crystal by up to 1.4%, which is averaged out in the structure that is given."]}, "run_times": {"this_property": ["r²SCAN single point (8 atoms, 100 k-points, spin-polarised, light settings): 29 s on 4 vCPUs (AMD EPYC).", "r²SCAN single point with exchange couplings (8 atoms, 864 k-points, spin-polarised): 15 min on 16 vCPUs (AMD EPYC).", "UppASD, classical Heisenberg Monte Carlo temperature scan with the model's ground state and spin waves (2 spins and 176 couplings per cell, supercells of some thousands of spins): 2.1 min on 16 vCPUs (Intel Xeon).", "Together these used 4.5 vCPU-hours."]}}